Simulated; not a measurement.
{"formula": "Dy3Co6Sn5", "space_group": "Immm", "property": "orbital make-up of the electronic states", "method": {"name": "r²SCAN, with Löwdin's projections of the states", "program": "our DFT code", "known_error": "In our tests on 61 crystals, our DFT code and VASP agreed within 0.05 eV on a centre and 1 point on a share nine times in ten, but another choice of orbitals often changes a share by 10 to 60% of itself, and typically moves a centre by 0.1 eV, or by 0.3 for an early metal's d and 0.7 for a metal's p."}, "notes": ["Our DFT code projects the states on free atoms' orbitals, made orthogonal by Löwdin's method, and our own script averages over energy, so counts and shares are approximate.", "A shell's centre is the mean energy of the middle 80% of its filled states, over all its element's atoms, and its marks are the means around their 10% and 90% points. Its count includes its share of the bonds, so a formally empty shell has one too.", "Energies are from the Fermi level, and states are counted down to −12 eV, or −17 for Dy 5d, Sn 5s and Sn 5p. A shell may have gaps between its marks, so its centre is a mean and needn't be a level. Weight in a distant band can pull a mark far out, and the centre too.", "Densities of states are of both spins, and are converged to about 5%, except beside narrow peaks and in dips. Those at the Fermi level are averaged over about 0.1 eV, so beside a steep edge they take in its tail.", "The rest of the states lies in shells that aren't named, such as most elements' outer s, or in no orbital, as between the atoms. Most metals' empty p shells aren't projected on, so their neighbours' counts and shares take in part of that weight.", "The d shell of Dy is wide enough to take in part of the neighbours' states, so its weight in the filled states and at the Fermi level can be too high.", "These states are calculated without spin–orbit coupling, which would split Sn 5p.", "The remaining notes are on the crystal's structure and ground state.", "Dy is calculated as trivalent, with its 4f electrons held in the core, so their moment and levels are left out. Its PAW file is pslibrary's, regenerated with an added f projector that was set by agreement with VASP.", "r²SCAN puts the magnetic metals Cr, Fe and Co too low in energy beside many of their compounds, so one that has been made can seem unstable, most of all where that element is among its competing phases.", "The ground state's values with spin–orbit coupling are our DFT code's without it, plus the changes that VASP finds in r²SCAN, since our DFT code can't add it with our PAW files that hold 4f electrons in the core.", "r²SCAN can give a metal moments that are too large, or that the real one lacks, and can choose the wrong order."], "values": {"filled_shells": {"Dy 5d": {"electrons_per_atom": 2.3, "centre_eV": -2.58, "lower_mark_eV": -7.2, "upper_mark_eV": -0.5}, "Co 3d": {"electrons_per_atom": 7.8, "centre_eV": -2.23, "lower_mark_eV": -3.9, "upper_mark_eV": -0.6}, "Sn 5s": {"electrons_per_atom": 1.4, "centre_eV": -8.01, "lower_mark_eV": -9.8, "upper_mark_eV": -3.5}, "Sn 5p": {"electrons_per_atom": 3.0, "centre_eV": -3.18, "lower_mark_eV": -6.1, "upper_mark_eV": -0.9}}, "states_at_the_fermi_level_per_eV_per_atom": 0.61, "mean_states_per_eV_per_atom_in_ranges_from_the_fermi_level": {"−1.5 to 0 eV": 0.91, "−0.3 to 0 eV": 0.7, "0 to 0.3 eV": 0.45, "0 to 1.5 eV": 0.65}, "shares_at_the_fermi_level_percent": {"Co 3d": 56, "Dy 5d": 19, "Sn 5p": 17, "Sn 5s": 2, "the rest": 6}, "states_at_the_fermi_level_per_eV_per_atom_of_its_element": {"Dy 5d": 0.55, "Co 3d": 0.8, "Sn 5s": 0.029, "Sn 5p": 0.29}}, "structure": {"cell": {"a": 4.239, "b": 9.764, "c": 12.504}, "sites": [["Dy", "2a", 0, 0, 0], ["Dy", "4i", 0, 0, 0.3181], ["Co", "4h", 0, 0.2061, 0.5], ["Co", "8l", 0, 0.2741, 0.1077], ["Sn", "2d", 0.5, 0, 0.5], ["Sn", "8l", 0, 0.3447, 0.322]], "relaxed_in": "r²SCAN", "starting_structure": "a calculated one from the Materials Project"}, "ground_state": {"method": "r²SCAN", "program": "our DFT code", "energy_above_hull_meV_per_atom": 55, "magnetic_order_without_4f_moments": "antiferromagnetic"}, "notes_on_the_results": {"notes": ["Within 1.5 eV of the Fermi level the density of states, per eV and atom and averaged over about 0.1 eV, is highest (1.15) at the lower end of that range. Within 1.5 eV of the Fermi level it is lowest (0.38) at +0.25 eV."]}, "run_times": {"this_property": ["Our DFT code, r²SCAN single point with density of states (28 atoms, 108 k-points, 672-point k-mesh for the density of states, spin-polarised): 6.7 min on 16 vCPUs (AMD EPYC)."]}}